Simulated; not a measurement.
{"formula": "CdZn3Se4", "space_group": "P-43m", "property": "point defect", "of": {"defect": "Al on Zn's site"}, "method": {"name": "r²SCAN supercell at one k-point, searched from several starting structures in PBEsol, corrected for its size, and set against HSE06's band edges", "program": "VASP 6.6.1, with our DFT code for the band edges and the permittivity, and pydefect 0.10.1 for the correction", "known_error": "Twenty donors' levels were 0.15 eV from measured ones on average, but the seven deeper than 0.1 eV were 0.4 off and the worst 1.4; formation energies were 0.5 eV off for Schottky and Frenkel pairs, nearly all in halides, and a like calculation of neutral oxygen vacancies was 0.8 eV off."}, "notes": ["Charges from +1 to −1 were calculated, in a supercell of 48 atoms whose images lie 10.0 Å apart. There, at one mean-value k-point, away from Γ, VASP relaxed eleven defect structures with PBEsol, and then, with r²SCAN, the best at each charge that the defect held. A relaxation stops, often at its first step in the second functional, once it is predicted to gain under 4 meV more in the first or 8 meV in the second, and that gain is counted. One that runs out of steps may have up to 50 meV left. The size correction (after Kumagai and Oba) uses a static permittivity of 9.7.", "Only the nearest neighbours are listed, so longer bonds may be left out.", "The remaining notes are on the crystal's structure and ground state.", "The gap in r²SCAN is typically 20 to 30% too narrow, by our tests."], "caution": "Some of these results are doubtful; see the notes after them.", "structure": {"cell": {"a": 5.783}, "sites": [["Cd", "1a", 0, 0, 0], ["Zn", "3c", 0, 0.5, 0.5], ["Se", "4e", 0.2615, 0.2615, 0.2615]], "relaxed_in": "r²SCAN", "starting_structure": "a calculated one from the Materials Project"}, "values": {"host_band_gap_eV": 2.1, "stable_charges": [1, 0], "transition_levels": [{"charges": "+1/0", "above_valence_band_eV": 2.08, "below_conduction_band_eV": 0.02, "kind": "shallow donor"}], "formation_energy_with_fermi_level_at_valence_band_top_eV": {"+1": -1.41, "0": 0.67}, "formation_energy_with_fermi_level_in_mid_gap_eV": -0.36, "growth_for_these_energies": {"favours_the_defect": "most", "chemical_potentials_from_elements_at_0_K_eV": {"Al": -0.35, "Zn": -0.17}, "in_equilibrium_with": ["the phases into which the crystal would decompose, in its place", "elemental Cd", "solid CdSe from the Materials Project", "solid ZnSe from the Materials Project", "solid CdAl₂Se₄ from the Materials Project"]}}, "ground_state": {"method": "r²SCAN", "program": "our DFT code", "energy_above_hull_meV_per_atom": 14, "magnetic_order": "none"}, "notes_on_the_results": {"notes": ["Aligned by the mean electrostatic potential, HSE06's valence-band top lies 0.32 eV below r²SCAN's, and its conduction-band bottom 0.21 eV above r²SCAN's, whose gap is 1.57 eV with the supercell's settings. Unless it is said below, a deep level stays put while those edges move, so its depth changes by that edge's shift.", "The level (+1/0) is shallow: no deeper state of its electron was found by a search that began in PBEsol, and a hydrogen-like model with a calculated band mass of 0.13 free-electron masses binds it by roughly 0.019 eV.", "At a charge of +1, it has 4 Se at 2.41 Å, where Zn had 4 Se at 2.47 Å.", "These energies put the crystal 14 meV per atom above its competing phases of other formulas, which is within the functional's error, so it is taken as level with them, which narrows the chemical potentials' range or fixes them.", "With the Fermi level at the valence-band top, the formation energy is 4.48 eV at a charge of −1. By these runs that charge is never stable, and in a larger cell the defect may not keep it.", "With the Fermi level less than 1.41 eV above the valence-band top its energy is below zero, so it would form until it had pushed the Fermi level back.", "The remaining notes are on the crystal's structure and ground state.", "Learned potentials relaxed some other structures of this formula and put them higher, and DFT didn't calculate them, so one may still be lower."]}, "run_times": {"this_property": ["Our DFT code, r²SCAN single point (8 atoms, 54 k-points): 6 s on 4 vCPUs (Intel Xeon).", "Our DFT code, HSE06 single point (8 atoms, 54 k-points): 16 s on 16 vCPUs (Intel Xeon).", "Our DFT code, r²SCAN single point with band energies (8 atoms, 5×5×5 k-mesh, bands at 4 k-points): 6 s on 4 vCPUs (Intel Xeon).", "Our DFT code, r²SCAN DFPT Γ-point phonons, permittivity and Born charges with their ground state (8 atoms, 5×5×5 k-mesh, 7×7×7 k-mesh for the density and further k-points of its own for the field's response): 54 s on 16 vCPUs (Intel Xeon).", "pydefect, finite-size charge corrections, 12 runs: 2 to 5 s each on 4 vCPUs, summing to 38 s.", "Its runs, timed or not, include those on the perfect crystal, and any on an element, but not those behind its hull of competing phases."]}}